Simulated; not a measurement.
{"formula": "La2MnO5", "space_group": "P2_1/c", "property": "magnetic ground state among collinear orders", "method": {"name": "r²SCAN+U (U = 1.7 eV on Mn)", "program": "dft", "known_error": "On oxides and halides with a U in our tests, it told rightly whether a magnet has a net moment or is an antiferromagnet in 158 of 184, missed measured ordered moments by 0.3 μB on average, and gave an order to 10 of 11 that really have none. Its competing phases and elements may have used any of our builds. Put on one zero, their energies agreed within 0.13 meV per atom in nine of ten, but about one magnetic run in fifty ended in another state."}, "notes": ["The moments are spins alone, and a site's is that within a sphere whose radius is about 0.4 of its atom's shortest bond.", "In our tests on oxides, the gap in r²SCAN with a U missed measured ones by 0.5 eV on average, and was about as often too wide as too narrow."], "caution": "Some of these results are doubtful; see the notes after them.", "structure": {"cell": {"a": 9.568, "b": 5.641, "c": 7.595, "beta": 101.07}, "sites": [["La", "4e", 0.0773, 0.2348, 0.3908], ["La", "4e", 0.3316, 0.7533, 0.9589], ["Mn", "4e", 0.3616, 0.2484, 0.2147], ["O", "4e", 0.067, 0.6957, 0.892], ["O", "4e", 0.2145, 0.0329, 0.1502], ["O", "4e", 0.2328, 0.0092, 0.7098], ["O", "4e", 0.3635, 0.1832, 0.4653], ["O", "4e", 0.4868, 0.5253, 0.7111]], "relaxed_in": "r²SCAN+U (U = 1.7 eV on Mn)", "starting_structure": "a guess, made by putting other elements into another crystal's structure, and relaxing or resizing it with learned potentials"}, "values": {"magnetic_order": "antiferromagnetic", "kind_of_order_is_decided_in_this_method": true, "net_moment_μB_per_formula_unit": 0.0, "site_moments_μB": {"Mn": [2.52, -2.52]}, "list_of_orders": [{"order": "spins opposed in none of the Mn–Mn pairs at 3.80 Å, all at 3.85 Å and none at 7.57 Å", "energy_meV_per_magnetic_atom": -10.3}, {"order": "spins opposed in none of the Mn–Mn pairs at 3.80 Å, all at 3.85 Å and all at 7.57 Å", "energy_meV_per_magnetic_atom": -10.3}, {"order": "the ground state's order (spins opposed in all of the Mn–Mn pairs at 3.80 Å, all at 3.85 Å and all at 7.57 Å)", "energy_meV_per_magnetic_atom": -10.0}, {"order": "spins opposed in all of the Mn–Mn pairs at 3.80 Å, all at 3.85 Å and none at 7.57 Å", "energy_meV_per_magnetic_atom": -10.0}, {"order": "parallel spins", "energy_meV_per_magnetic_atom": 0}]}, "ground_state": {"method": "r²SCAN+U", "program": "dft", "energy_above_hull_meV_per_atom": 0}, "notes_on_the_results": {"notes": ["By their coarse meshes of k-points, the list's energies can be several meV off.", "Spins are opposed in all of the Mn–Mn pairs at 3.80 Å and in all at 3.84 Å. The spins form alternating (011) layers, 2.2 Å apart. The pairs that O bridges at over 140° are Mn–O–Mn at 3.80 Å (158°) and 3.84 Å (161°), all opposed.", "This is the lowest state found from 14 collinear starts. The list's distances and energies, per Mn, are from rougher runs with fewer k-points, on the structure relaxed from parallel spins. With the two compared states relaxed and with the full k-points, this state lies 12.0 meV per Mn below parallel spins. The order that is lowest in the list has no final run to set against this one, so the pattern of the opposed spins is in doubt. In rougher runs, whose k-points may differ, another magnetic order lies only 0.4 meV per Mn below the one that is given, and has a gap in r²SCAN+U that is about 0.5 eV narrower. The list leaves out further states, from −6.7 up."]}}